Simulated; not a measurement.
{"what": "The passage of one Li atom through monolayer 1H-MoTe₂ with one Te vacancy in the upper face.", "series": ["Metals through monolayer 1H-MoTe₂ with one Te vacancy in the upper face (the metal changes)", "Li through openings in monolayer 1H-MoTe₂ (the opening changes)", "Li through sheets with one chalcogen vacancy in the upper face (the sheet changes)"], "method": "Plane-wave PAW DFT in our DFT code, with a smooth cutoff about 450 eV, Gaussian smearing of 0.01 eV, a dipole correction and a search for lower electronic states at each minimum and top. Structures, and every value that names no other method, are from r²SCAN+rVV10 on Γ alone, at its own lattice constant. The values of HSE06+rVV10, rev-vdW-DF2, RPBE are single points at those structures, and not their own minima or saddles. HSE06's rVV10 has our DFT code's own fitted damping. RPBE has no dispersion. Each value under energies includes the change that r²SCAN+rVV10 gave on a Γ-centred 3×3 k-mesh. The periodic cell is neutral, with one guest, and the sheet free-standing, with no substrate, metal film or field. Energies are static, with no zero-point or thermal terms, and with collinear spin and no spin–orbit coupling.", "search": "The learned potential PET-MAD-S 1.6 proposed the structures: it dropped the atom on up to ten spots of each face (or of one, where they're alike) and put it at 16 random places in the sheet, all within 2.6 Å of the defect's middle, and relaxed 14 ways through, of which 3 had their minima relaxed in DFT. The minima and tops given here were then relaxed in r²SCAN+rVV10, with every atom free and the cell fixed, the tops by a climbing elastic band. The atom was also dropped into the widest channel in r²SCAN+rVV10 itself. The path is the lowest over all those hops, which may be joined through copies by symmetry. Hops that looked far lower than the highest weren't climbed. No path was tried on which the atom stays behind in place of one of the sheet's, so a lower route may exist.", "lab_check": "The barriers are unchecked, as we found no measured one for a metal's passage through a known opening. Against related measurements, mostly on supported sheets or bulk crystals, r²SCAN+rVV10 missed two of our marks. Taking a top under the free atom's energy plus 0.3 eV as passable, it gave 4 of 5 reported outcomes (3 of them inferred with DFT's help), but not the only one that was blocked, Au at bilayer silica. For K on graphene it gave a binding 46% (0.46 eV) stronger, and a height just over 7% lower, than those on graphite, against marks of 25% and 7%. It met our marks on 6 bond lengths in graphene's holes (1.2% off on average; 4 are EXAFS fits of N-doped carbon powders) and on adatoms' sites and magnetism (5 of 6 right, but not Co's site).", "known_errors": "The search can miss a lower path or minimum. A second one, with other random starts and twice the effort, moved 5 of 58 random cases' barriers by over 0.1 eV: one down by 0.4 eV (53%), and four up by 8 to 14%. Another learned potential led DFT to a barrier over 0.1 eV lower in 2 of 27 (by 4 to 5%), and to such a deeper minimum in 1 of 28 (by 7% of its binding). Cells about twice as large moved 10 barriers by 0.05 eV on average (1.5% of their mean, but 45% of the smallest), and their binding energies by up to 7%, though the cases that depend most on the k-mesh weren't among them. In 4 cases VASP, on the same structures, differed by up to 0.02 eV in the barrier (at most 8%) and up to 0.13 eV in the binding energy (29% of that one).", "definitions": "A minimum counts if the guest has pulled none of the sheet's atoms from its place and lies within 3.4 Å of the defect's axis, or else only where no other was found. A landing is the lowest such one that an atom dropped from that side relaxed into, which can lie within the sheet, or at which the proposed paths stopped at over 2.3 Å from the middle on that side, if the way from there has the same top. A barrier is the path's top over that landing, so it leaves out the energy to get away again afterwards. The binding energy is the free atom's and the empty sheet's, less that of the deepest minimum that counts, which needn't lie on the path. A height is over the sheet's middle plane, as that lies about the atom. The solid metal is bcc Li.", "empty_sheet": {"cell": "Mo21Te41", "unstrained_lattice_constant_A": 3.54, "faces_are_alike": false, "widest_straight_channel_radius_to_the_nuclei_A": 1.93, "cell_moment_muB": {"r²SCAN+rVV10": 0.0, "HSE06+rVV10": 0.0, "rev-vdW-DF2": 0.0, "RPBE": 0.0}, "highest_filled_and_lowest_empty_level_from_the_upper_vacuum_eV": {"r²SCAN+rVV10": [-5.1, -4.12], "HSE06+rVV10": [-5.35, -3.97]}, "about": "This is the lowest form that was found from starts near the plain cut. One whose atoms have hopped to other sites could be lower.", "largest_move_as_the_opening_relaxed_A": 0.22}, "free_atom_moment_muB": {"r²SCAN+rVV10": 1.0, "HSE06+rVV10": 1.0, "rev-vdW-DF2": 1.0, "RPBE": 1.0}, "energies": {"barrier_from_above_eV": {"r²SCAN+rVV10": 2.46, "HSE06+rVV10": 2.31, "rev-vdW-DF2": 2.52, "RPBE": 2.5}, "barrier_from_below_eV": {"r²SCAN+rVV10": 1.9, "HSE06+rVV10": 1.79, "rev-vdW-DF2": 1.88, "RPBE": 1.82}, "binding_energy_eV": {"r²SCAN+rVV10": 2.62, "HSE06+rVV10": 2.85, "rev-vdW-DF2": 2.39, "RPBE": 2.19}, "top_over_the_free_atom_eV": {"r²SCAN+rVV10": -0.16, "HSE06+rVV10": -0.54, "rev-vdW-DF2": 0.13, "RPBE": 0.31}, "deepest_minimum_over_the_solid_metal_eV": {"r²SCAN+rVV10": -1.0}, "top_over_the_solid_metal_eV": {"r²SCAN+rVV10": 1.46}, "deepest_minimum_over_an_adatom_on_the_perfect_sheet_eV": {"r²SCAN+rVV10": -1.13, "HSE06+rVV10": -1.25, "rev-vdW-DF2": -1.06, "RPBE": -1.17}, "top_over_an_adatom_on_the_perfect_sheet_eV": {"r²SCAN+rVV10": 1.33, "HSE06+rVV10": 1.06, "rev-vdW-DF2": 1.46, "RPBE": 1.33}}, "agreement": {"barrier_from_above": "The 4 functionals span 0.21 eV (9% of r²SCAN+rVV10's value), and agree on the sign.", "binding_energy": "The 4 functionals span 0.66 eV (25% of r²SCAN+rVV10's value), and agree on the sign.", "top_over_the_free_atom": "The 4 functionals span 0.85 eV (531% of r²SCAN+rVV10's value), and differ in sign."}, "rates": {"about": "log₁₀ of the passages a second of an atom at the upper landing, by Arrhenius's law with an assumed, and not calculated, attempt frequency of 10¹³ per second. It leaves out getting away on the far side, and the atom's leaving by easier ways.", "at_100_C": {"r²SCAN+rVV10": -20.2, "HSE06+rVV10": -18.2, "rev-vdW-DF2": -21.0, "RPBE": -20.8, "spread_in_decades": 2.8}, "at_400_C": {"r²SCAN+rVV10": -5.4, "HSE06+rVV10": -4.3, "rev-vdW-DF2": -5.9, "RPBE": -5.7, "spread_in_decades": 1.6}}, "landing_from_above": {"height_A": 2.28, "nearest_neighbours_A": {"Mo": [2.95, 2.95, 3.07]}, "guest_hirshfeld_moment_muB": 0.02, "guest_bader_charge_e": 0.9, "largest_move_of_a_sheet_atom_A": 0.13, "cell_moment_muB": {"r²SCAN+rVV10": 1.0, "HSE06+rVV10": 1.0, "rev-vdW-DF2": 1.0, "RPBE": 1.0}, "highest_filled_and_lowest_empty_level_from_the_upper_vacuum_eV": {"r²SCAN+rVV10": [-4.65, -4.01], "HSE06+rVV10": [-5.04, -3.91]}}, "landing_from_below": {"height_A": -3.42, "nearest_neighbours_A": {"Te": [2.67, 2.68, 2.69]}, "guest_hirshfeld_moment_muB": 0.0, "guest_bader_charge_e": 0.9, "largest_move_of_a_sheet_atom_A": 0.17, "cell_moment_muB": {"r²SCAN+rVV10": 1.0, "HSE06+rVV10": 1.0, "rev-vdW-DF2": 1.0, "RPBE": 1.0}, "highest_filled_and_lowest_empty_level_from_the_upper_vacuum_eV": {"r²SCAN+rVV10": [-4.77, -4.06], "HSE06+rVV10": [-5.24, -3.96]}}, "top_of_the_path": {"height_A": -0.89, "nearest_neighbours_A": {"Te": [2.39, 2.4, 2.4], "Mo": [2.44, 2.44, 2.45]}, "guest_hirshfeld_moment_muB": 0.03, "guest_bader_charge_e": 0.8, "largest_move_of_a_sheet_atom_A": 0.35, "cell_moment_muB": {"r²SCAN+rVV10": 1.0, "HSE06+rVV10": 1.0, "rev-vdW-DF2": 1.0, "RPBE": 1.0}, "highest_filled_and_lowest_empty_level_from_the_upper_vacuum_eV": {"r²SCAN+rVV10": [-5.06, -4.18], "HSE06+rVV10": [-5.3, -4.05]}, "energy_of_bending_the_sheet_alone_eV": 1.21}, "path": {"about": "From above to below, in r²SCAN+rVV10, without the finer mesh. Energies count from the landing from above, and the images' include the smearing's entropy.", "steps": [{"minimum_eV": 0.0, "height_A": 2.28, "nearest_neighbours_A": {"Mo": [2.95, 2.95, 3.07]}}, {"hop": "climbed", "top_eV": 2.42, "images_height_A": [2.28, 1.97, 1.36, 0.64, -0.07, -0.89, -1.66, -2.76, -3.63], "images_eV": [0.0, 0.25, 0.88, 1.88, 2.05, 2.42, 2.0, 1.15, 0.68], "images_cell_moment_muB": [1.0, 1.0, 1.0, 1.0, 1.0, 1.0, 1.0, 1.0, 1.0]}, {"minimum_eV": 0.68, "height_A": -3.63, "nearest_neighbours_A": {"Te": [2.75, 2.75, 2.78]}}, {"hop": "not climbed, as it looked far lower than the highest"}, {"minimum_eV": 0.55, "height_A": -3.42, "nearest_neighbours_A": {"Te": [2.67, 2.68, 2.69]}}], "crosses_this_far_from_the_axis_A": 2.0, "higher_paths_tops_eV": [2.79, 2.93]}, "structures": {"about": "Cartesian positions in Å, from r²SCAN+rVV10, of the guest and of 24 of the sheet's atoms about its way.", "cell": [[15.928, 3.065, 0.0], [-10.619, 12.261, 0.0], [0.0, 0.0, 18.0]], "empty": ["Mo -1.62 0.94 -0.09", "Te 0.00 0.00 -2.02", "Mo -3.53 4.06 0.01", "Te -1.71 2.95 1.76", "Te -1.78 3.03 -1.82", "Mo 3.49 -2.02 -0.03", "Mo 1.62 0.93 -0.09", "Te 3.41 0.00 1.76", "Te 3.51 0.03 -1.82", "Mo 0.00 4.03 -0.03", "Te 1.71 2.94 1.76", "Te 1.78 3.02 -1.81", "Te 0.00 6.08 1.79", "Te 0.00 6.12 -1.78", "Mo 3.53 4.06 0.02", "Mo -3.49 -2.02 -0.03", "Te -1.70 -2.95 1.76", "Te -1.73 -3.06 -1.82", "Mo -5.28 1.03 0.02", "Te -3.40 0.01 1.76", "Te -3.51 0.03 -1.81", "Mo -0.01 -1.87 -0.09", "Te 1.69 -2.94 1.76", "Te 1.72 -3.06 -1.81"], "landing_from_above": ["Li 0.00 0.22 2.16", "Mo -1.74 0.94 -0.12", "Te 0.00 0.02 -1.95", "Mo -3.53 4.07 0.01", "Te -1.72 2.95 1.75", "Te -1.78 3.06 -1.83", "Mo 3.51 -2.02 -0.03", "Mo 1.75 0.93 -0.12", "Te 3.45 -0.02 1.78", "Te 3.56 0.00 -1.86", "Mo 0.00 4.06 -0.02", "Te 1.72 2.95 1.75", "Te 1.78 3.06 -1.82", "Te 0.00 6.10 1.80", "Te 0.01 6.13 -1.78", "Mo 3.53 4.06 0.02", "Mo -3.51 -2.02 -0.03", "Te -1.72 -2.95 1.77", "Te -1.74 -3.05 -1.81", "Mo -5.29 1.01 0.01", "Te -3.45 -0.01 1.78", "Te -3.56 0.01 -1.86", "Mo -0.01 -1.89 -0.07", "Te 1.71 -2.95 1.77", "Te 1.73 -3.05 -1.81"], "landing_from_below": ["Li -1.80 1.06 -3.53", "Mo -1.76 0.94 -0.15", "Te 0.05 0.00 -1.92", "Mo -3.54 4.08 0.00", "Te -1.72 2.94 1.72", "Te -1.77 3.12 -1.82", "Mo 3.50 -2.02 -0.02", "Mo 1.78 0.97 -0.13", "Te 3.44 0.00 1.78", "Te 3.58 0.00 -1.86", "Mo 0.03 4.07 -0.03", "Te 1.74 2.95 1.75", "Te 1.80 3.08 -1.84", "Te 0.01 6.10 1.80", "Te 0.01 6.15 -1.78", "Mo 3.53 4.08 0.01", "Mo -3.51 -2.05 -0.03", "Te -1.71 -2.96 1.77", "Te -1.75 -3.08 -1.83", "Mo -5.30 1.02 0.00", "Te -3.44 -0.01 1.75", "Te -3.61 -0.03 -1.85", "Mo -0.01 -1.94 -0.09", "Te 1.70 -2.95 1.77", "Te 1.75 -3.07 -1.82"], "top_of_the_path": ["Li 0.00 2.04 -1.02", "Mo -1.94 0.82 -0.18", "Te 0.00 -0.15 -1.98", "Mo -3.60 4.12 0.00", "Te -1.72 2.94 1.60", "Te -1.93 3.15 -1.89", "Mo 3.52 -2.02 -0.02", "Mo 1.95 0.82 -0.18", "Te 3.49 -0.03 1.82", "Te 3.67 -0.06 -1.95", "Mo 0.00 4.30 -0.09", "Te 1.71 2.94 1.59", "Te 1.94 3.16 -1.89", "Te 0.00 6.15 1.84", "Te 0.00 6.26 -1.88", "Mo 3.60 4.12 0.01", "Mo -3.52 -2.02 -0.02", "Te -1.72 -2.96 1.79", "Te -1.76 -3.10 -1.81", "Mo -5.28 0.99 0.01", "Te -3.48 -0.04 1.82", "Te -3.67 -0.06 -1.94", "Mo 0.00 -2.01 -0.07", "Te 1.72 -2.96 1.79", "Te 1.77 -3.11 -1.80"]}, "run_times": ["relaxation with r²SCAN+rVV10 in our DFT code (3 atoms): 9 s on 8 vCPUs (AMD EPYC).", "starting structures, relaxed by the learned potential PET-MAD-S 1.6 (62 atoms): 33 s on 4 vCPUs (AMD EPYC).", "r²SCAN+rVV10 relaxations in our DFT code, with searches for lower electronic states, 29 runs (62 to 63 atoms): 121 to 1,454 s each on 16 vCPUs (AMD EPYC, AMD EPYC 9755, Intel Xeon).", "a search for resting places and paths, by the learned potential PET-MAD-S 1.6 (63 atoms): 653 s on 8 vCPUs (Intel Xeon).", "r²SCAN+rVV10 climbing elastic band in our DFT code, with a search for lower electronic states at its top, 8 runs (63 atoms): 1,146 to 6,875 s each on 16 vCPUs (AMD EPYC, Intel Xeon).", "single points in our DFT code, with searches for lower electronic states, by r²SCAN+rVV10, rev-vdW-DF2, RPBE, 5 runs (1 to 63 atoms): 48 to 3,511 s each on 16 vCPUs (AMD EPYC, Intel Xeon).", "HSE06+rVV10 single point in our DFT code, started from r²SCAN+rVV10's, with searches for lower electronic states, 3 runs (63 atoms): 56 to 72 s each on one H100.", "single points in our DFT code, with searches for lower electronic states, by r²SCAN+rVV10 (62 atoms): 388 s on 16 vCPUs (Intel Xeon).", "HSE06+rVV10 single point in our DFT code, started from r²SCAN+rVV10's, with searches for lower electronic states, 2 runs (1 to 62 atoms): 12 to 49 s each on one H200.", "r²SCAN+rVV10 relaxation of the solid metal in our DFT code (1 atoms): 15 s on 8 vCPUs (AMD EPYC)."]}